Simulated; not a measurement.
{"formula": "Na2PbSnS4", "space_group": "Pmn2_1", "property": "relaxed structure and formation energy", "method": {"name": "r²SCAN+rVV10", "program": "dft"}, "notes": ["The values with spin–orbit coupling rest on a further run, with no atom moved. All the others leave it out. In our tests on four compounds of Pb, formation energies lay 0.12 eV per atom below measured enthalpies on average without the coupling, and 0.03 below with it.", "The hull is built from a list of measured and predicted phases of these elements, in the same method. Most of those were relaxed by a learned potential and then loosely by DFT, which in a few left the potential's cell as it was.", "Without spin–orbit coupling, which lowers free atoms of Tl, Pb, Bi and Po, the cohesive energy is too high.", "A label such as S1 counts that element's sites, in the structure's order.", "The formation energy is relative to bcc Na, fcc Pb, grey Sn and orthorhombic S₈.", "Our list of phases has no other structure of this formula, so none was compared.", "The gap in r²SCAN+rVV10 is typically 20 to 30% too narrow, by our tests."], "structure": {"cell": {"a": 9.96, "b": 7.149, "c": 5.951}, "sites": [["Na", "4b", 0.2431, 0.1925, 0], ["Pb", "2a", 0, 0.7344, 0.0097], ["Sn", "2a", 0, 0.3456, 0.5612], ["S", "2a", 0, 0.3673, 0.9709], ["S", "2a", 0, 0.6747, 0.4717], ["S", "4b", 0.207, 0.1921, 0.4799]], "relaxed_in": "r²SCAN+rVV10", "before_relaxation": {"source": "a calculated one from the Alexandria database", "space_group": "Pmn2_1", "cell": {"a": 9.828, "b": 7.594, "c": 6.149}, "sites": [["Na", "4b", 0.2496, 0.182, 0], ["Pb", "2a", 0, 0.6954, 0.0065], ["Sn", "2a", 0, 0.3338, 0.5539], ["S", "2a", 0, 0.3468, 0.9531], ["S", "2a", 0, 0.6462, 0.4584], ["S", "4b", 0.2108, 0.1875, 0.469]]}}, "values": {"formation_energy_eV_per_atom": -0.888, "energy_above_hull_meV_per_atom": 69, "cohesive_energy_eV_per_atom": 3.53, "band_gap_eV": 2.17, "gap_is_direct": false, "least_direct_gap_eV": 2.48, "density_g_per_cm3": 3.92, "volume_Å3_per_atom": 26.48, "magnetic_order": "none", "formation_energy_with_spin_orbit_eV_per_atom": -0.86, "band_gap_with_spin_orbit_eV": 2.09, "least_direct_gap_with_spin_orbit_eV": 2.12, "dimensions_of_bonding": 3, "is_polar": true, "nearest_neighbours_Å": {"Sn–S": 2.39, "Pb–S": 2.63, "Na–S": 2.73}, "neighbours": {"Na": "5 S at 2.73 to 3.12 Å", "Pb": "5 S at 2.63 to 3.23 Å", "Sn": "4 S (2 at 2.39, 1 at 2.41 and 1 at 2.44 Å) [SnS₄, with angles of 99, 103, 114 and 120°]", "S1": "1 Sn at 2.44 Å, 1 Pb at 2.63 Å and 2 Na at 2.73 Å", "S2": "1 Sn at 2.41 Å, 2 Na at 2.73 Å and 2 Pb at 2.78 and 3.23 Å", "S3": "1 Sn at 2.39 Å, 3 Na (1 at 2.80, 1 at 2.88 and 1 at 3.12 Å) and 1 Pb at 2.97 Å"}, "shortest_distances_of_other_pairs_Å": {"Na–Sn": 3.73, "Pb–Sn": 3.85, "Na–Pb": 3.92}, "lowest_mixture_of_other_formulas": [{"formula": "Na2SnS3", "space_group": "C2/c", "share_of_atoms": 0.75, "formation_energy_eV_per_atom": -1.053, "structure_is_by_analogy": true}, {"formula": "PbS", "space_group": "Fm-3m", "share_of_atoms": 0.25, "formation_energy_eV_per_atom": -0.671, "structure_is_from": "the Materials Project"}], "energy_above_that_mixture_meV_per_atom": 69}, "notes_on_the_results": {"notes": ["DFT reaches this structure both by itself and after a learned potential has taken the relaxation's first steps. No distortion of lower symmetry was looked for, except any that an order of spins or orbitals brings, so the crystal may be unstable against one.", "Through its 5 S, Na shares edges with 2 Na, 2 Pb and 1 Sn, and corners with 4 Na (Na–S–Na 125 to 166°), 2 Pb and 3 Sn. Through its 5 S, Pb shares edges with 4 Na and 1 Sn, and corners with 4 Na, 2 Pb (Pb–S–Pb 164°) and 3 Sn. Through its 4 S, Sn shares edges with 2 Na and 1 Pb, and corners with 6 Na and 3 Pb.", "No moments survive from a start with parallel spins.", "The band gap is indirect, from the zone-boundary point k = (0.5, 0.5, 0.5) to the zone-boundary point k = (0, 0.5, 0). The least direct gap lies at the zone-boundary point k = (0, 0.5, 0). Here k is in the reciprocal axes of the conventional cell."], "on_the_method": {"known_error": "On compounds with a large volume per atom in our tests, it missed measured formation enthalpies by 0.06 eV per atom and volumes by 1.7% on average. Its competing phases and elements may have used any of our builds. Put on one zero, their energies agreed within 0.13 meV per atom in nine of ten, but about one magnetic run in fifty ended in another state."}}, "run_times": {"relaxation_and_ground_state": ["The learned potential PET-MAD, first guess at the structure, which DFT may not use (16 atoms): 12 s on 4 vCPUs (AMD EPYC).", "r²SCAN+rVV10 single point, 4 runs (16 atoms): from 10 s (18 k-points) to 42 s (24 k-points, spin-polarised) on 4 vCPUs, summing to 83 s.", "r²SCAN+rVV10 relaxation, 2 runs (16 atoms, 7 steps): 14 s (24 k-points) and 16 s (18 k-points) on 16 vCPUs (Intel Xeon).", "r²SCAN+rVV10 relaxation (16 atoms, 18 k-points, 3 steps): 11 s on 4 vCPUs (AMD EPYC).", "r²SCAN+rVV10 single point with band energies, 3 runs (16 atoms, 24 k-points): from 12 s (bands at 35 k-points) to 24 s (bands at 58 k-points) on 16 vCPUs (Intel Xeon), summing to 48 s.", "r²SCAN+rVV10 single point with band energies, 3 runs (16 atoms, 24 k-points, bands at 10 k-points): 12 to 30 s each on 4 vCPUs, summing to 61 s.", "r²SCAN+rVV10+SOC single point with band energies (16 atoms, 18 k-points, bands at 12 k-points): 32 s on 16 vCPUs (Intel Xeon).", "Together these used 40 vCPU-minutes."]}}